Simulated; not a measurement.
{"formula": "NH4FeBr3", "space_group": "P1", "property": "a calculation that gave no result", "of": {"calculation": "piezoelectricity"}, "method": {"name": "piezoelectricity, for the crystal as relaxed in r²SCAN+U+rVV10 (U = 2.5 eV on Fe)", "program": "dft"}, "notes": ["Perturbation theory here doesn't take r²SCAN+U+rVV10 with spin. So this calculation moves atoms for the vibrations and the Born charges, and takes the electronic permittivity from HSE06, or failing that from PBEsol. It also repeats the whole in PBEsol, for comparison.", "The remaining notes are on the crystal's structure and ground state.", "In our tests on five chlorides and bromides, the gap in r²SCAN with a U was up to 1.5 eV too narrow.", "r²SCAN+U+rVV10 can choose the wrong magnetic order, or give one to a crystal that really has none.", "With a U, an order of the d orbitals can distort a crystal far more than it really does."], "structure": {"cell": {"a": 6.373, "b": 7.269, "c": 7.359, "alpha": 60.9, "beta": 85.46, "gamma": 83.7}, "sites": [["N", "1a", 0, 0, 0], ["N", "1a", 0.4675, 0.6527, 0.7014], ["H", "1a", 0.0056, 0.1304, 0.8542], ["H", "1a", 0.1313, 0.9839, 0.0795], ["H", "1a", 0.3206, 0.6157, 0.7711], ["H", "1a", 0.4704, 0.6623, 0.5568], ["H", "1a", 0.4975, 0.796, 0.6871], ["H", "1a", 0.5767, 0.5361, 0.7935], ["H", "1a", 0.868, 0.0213, 0.0796], ["H", "1a", 0.9936, 0.8648, 0.9881], ["Fe", "1a", 0.2465, 0.326, 0.3556], ["Fe", "1a", 0.7477, 0.3227, 0.3572], ["Br", "1a", 0.0045, 0.5195, 0.0212], ["Br", "1a", 0.0393, 0.0006, 0.4798], ["Br", "1a", 0.4572, 0.6535, 0.226], ["Br", "1a", 0.4917, 0.1315, 0.684], ["Br", "1a", 0.5459, 0.185, 0.1629], ["Br", "1a", 0.9493, 0.4705, 0.5417]], "relaxed_in": "r²SCAN+U+rVV10 (U = 2.5 eV on Fe)", "starting_structure": "a calculated one from the Materials Project"}, "ground_state": {"method": "r²SCAN+U+rVV10", "program": "dft", "energy_above_hull_meV_per_atom": 5, "magnetic_order": "antiferromagnetic"}, "notes_on_the_results": {"notes": ["Under a small strain the magnetic atoms' orbitals changed their filling, so the response couldn't be followed.", "The remaining notes are on the crystal's structure and ground state.", "The crystal's relaxation began in space group P6_3 with 18 atoms in the primitive cell, and didn't keep that symmetry."]}, "run_times": {"this_calculation": ["r²SCAN+U+rVV10 finite-difference Γ-point phonons with their ground state (36 atoms, 16 k-points, spin-polarised): 56 min on 16 vCPUs (AMD EPYC).", "r²SCAN+U+rVV10 single point with Berry-phase polarisation, 117 runs (36 atoms, 32 k-points, spin-polarised): 31 to 92 s each on 16 vCPUs (AMD EPYC), summing to 2.0 h.", "HSE06 single point (36 atoms, 6 k-points, spin-polarised): 23 min on 16 vCPUs (AMD EPYC).", "HSE06 DFPT permittivity and Born charges with their ground state, with its SCF unconverged (36 atoms, 6 k-points, spin-polarised): 66 s on 32 vCPUs (AMD EPYC).", "HSE06 DFPT permittivity and Born charges with their ground state (36 atoms, 6 k-points, spin-polarised): 84 min on 32 vCPUs (AMD EPYC).", "PBEsol+U single point, 3 runs (36 atoms, spin-polarised): from 22 s (16 k-points) to 44 s (72 k-points) on 16 vCPUs (AMD EPYC), summing to 95 s.", "PBEsol+U search for the lowest filling of the orbitals (36 atoms, 6 k-points, spin-polarised, light settings): 5.2 min on 4 vCPUs (AMD EPYC).", "PBEsol+U single point with band energies, 2 runs (36 atoms, 72 k-points, spin-polarised): 62 s (bands at 44 k-points) and 82 s (bands at 70 k-points) on 16 vCPUs (AMD EPYC).", "PBEsol+U DFPT permittivity and Born charges with their ground state (36 atoms, 6 k-points, spin-polarised): 4.6 min on 16 vCPUs (AMD EPYC).", "PBEsol+U DFPT permittivity and Born charges with their ground state (36 atoms, 32 k-points, 120-point k-mesh for the field's response in a reduced basis, spin-polarised): 6.2 min on 32 vCPUs (AMD EPYC).", "Together these used 104 vCPU-hours."]}}